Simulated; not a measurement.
{"formula": "Na3FeO3", "space_group": "P2_1/c", "property": "magnetic ordering temperature, exchange couplings and magnons", "method": {"name": "r²SCAN linear response, with a classical Monte Carlo", "program": "The DFT code and UppASD 6.0.2", "known_error": "On insulators it came within a fifth of the measured ordering temperature for 10 of 16 in our first test, but within a quarter for only 3 of 11 in a second, where it gave 0.5 to 5 times the measured one."}, "notes": ["The spins are turned slightly, with all the electrons free to relax, and the energy is mapped on E = −Σ J e·e over pairs of unit vectors, so a positive J favours parallel spins.", "The response is on a k-mesh of 45 points, with 572 empty bands and a smearing of 0.05 eV.", "The response leaves out the U with which the crystal was relaxed.", "The Curie–Weiss temperature is much rougher than an ordering temperature, and can have the wrong sign where couplings compete.", "A coupling's neighbours are the number of such pairs that an atom of its first site has, on average.", "With the same couplings, quantum spins S would have mean-field and Curie–Weiss temperatures (S + 1)/S times as large as these classical ones.", "For Cr, Mn, Fe and Ni, r²SCAN's couplings are about 1.1 to 1.7 times too strong (judging by Alaei et al., arXiv:2504.15764). Classical spins order too low, which partly hides that in the temperature.", "An element's sites are numbered as they come in the structure.", "The remaining notes are on the crystal's structure and ground state.", "In our tests on oxides, the gap in r²SCAN with a U missed measured ones by 0.5 eV on average, and was about as often too wide as too narrow.", "r²SCAN+U can choose the wrong magnetic order, or give one to a crystal that really has none."], "caution": "Some of these results are doubtful; see the notes after them.", "structure": {"cell": {"a": 5.761, "b": 12.558, "c": 6.152, "beta": 121.88}, "sites": [["Na", "4e", 0.035, 0.0155, 0.2794], ["Na", "4e", 0.0559, 0.2209, 0.694], ["Na", "4e", 0.4292, 0.0955, 0.1413], ["Fe", "4e", 0.4166, 0.6642, 0.7427], ["O", "4e", 0.049, 0.6275, 0.5478], ["O", "4e", 0.3209, 0.0625, 0.6974], ["O", "4e", 0.4686, 0.7297, 0.0458]], "relaxed_in": "r²SCAN+U (U = 2.5 eV on Fe)", "starting_structure": "a measured one from the Crystallography Open Database"}, "values": {"neel_temperature_K": null, "mean_field_temperature_K": 741, "curie_weiss_temperature_K": -738, "model_keeps_the_order": true, "magnon_bandwidth_meV": 81, "fastest_magnon_speed_km_per_s": 37, "mean_spins_with_what_they_induce_μB": {"Fe": 4.78}, "chief_couplings": [{"pair": "Fe–Fe", "distance_Å": 3.76, "neighbours": 2, "spins": "opposed", "J_meV": -94.9}, {"pair": "Fe–Fe", "distance_Å": 4.97, "neighbours": 1, "spins": "opposed", "J_meV": -0.44}, {"pair": "Fe–Fe", "distance_Å": 5.76, "neighbours": 2, "spins": "opposed", "J_meV": -0.6}]}, "ground_state": {"method": "r²SCAN+U", "program": "dft", "energy_above_hull_meV_per_atom": 0, "magnetic_order": "antiferromagnetic"}, "notes_on_the_results": {"notes": ["In this calculation it is an insulator. The moments on O1 (0.22 μB) and O2 (0.22 μB) count as induced, and not as spins.", "All of one atom's couplings add up to: Fe +191 meV. In such a sum each counts as positive where it favours this order. The model fades them out between 7 and 14 Å, and each sum is of the faded ones, though the chief couplings are given whole. In the model, parallel spins lie 191 meV per spin above this order, with the structure held.", "This order isn't quite stable in the model, but cooling it in UppASD finds nothing that is lower by a thousandth of its energy.", "In a classical Monte Carlo (UppASD) it orders at 65 K, against 741 K in mean field. Its couplings of over a twentieth of the strongest join the spins only into chains. The Monte Carlo's figure then rests on what little holds the order together, and on the shape of the sample that was simulated, so it isn't given as a value. Whether and where the real crystal orders would also depend on quantum fluctuations and on the anisotropy, which is left out.", "The magnons are from linear spin-wave theory without anisotropy. The long waves' speed in the slowest direction couldn't be settled."]}, "run_times": {"this_property": ["r²SCAN single point (56 atoms, 24 k-points, spin-polarised, light settings): 21 s on 16 vCPUs (AMD EPYC).", "r²SCAN single point with exchange couplings (56 atoms, 45 k-points, spin-polarised): 34 min on 32 vCPUs (AMD EPYC).", "UppASD, classical Heisenberg Monte Carlo temperature scan with the model's ground state and spin waves (8 spins and 528 couplings per cell, supercells of some thousands of spins): 37 s on 16 vCPUs (Intel Xeon).", "Together these used 19 vCPU-hours."]}}